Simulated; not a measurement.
{"formula": "FrCu2ICl2", "space_group": "P2_1/m", "property": "relaxed structure and formation energy", "method": {"name": "r²SCAN+rVV10", "program": "dft", "known_error": "On compounds with a large volume per atom in our tests, it missed measured formation enthalpies by 0.06 eV per atom and volumes by 1.7% on average."}, "notes": ["The values with spin–orbit coupling rest on a further run, with no atom moved. All the others leave it out.", "The hull is built from a list of measured and predicted phases of these elements, in the same method. Most of those were relaxed by a learned potential and then loosely by DFT, which in a few left the potential's cell as it was.", "A label such as Cl1 counts that element's sites, in the structure's order.", "Our list of phases has no other structure of this formula, so none was compared.", "Nearly all the compounds of Fr from which the hull is built are copies of like elements' compounds, so a missing competing phase is likelier than usual.", "r²SCAN binds monovalent Cu in halides too weakly against divalent Cu and the metal, by 0.3 to 0.5 eV for each Cu atom in our tests against measurement. So it makes the real CuCl, CuBr and CuI unstable, and halides with less Cu too stable.", "Francium has no stable isotope, so this crystal is radioactive.", "r²SCAN+rVV10 puts Cu's and Ag's filled d levels too high, so such a compound's gap is typically 1 to 2 eV too narrow, and can close."], "values": {"formation_energy_eV_per_atom": -1.058, "energy_above_hull_meV_per_atom": 0, "band_gap_eV": 2.33, "gap_is_direct": true, "least_direct_gap_eV": 2.33, "density_g_per_cm3": 5.37, "volume_Å3_per_atom": 28.22, "magnetic_order": "none", "formation_energy_with_spin_orbit_eV_per_atom": -1.053, "band_gap_with_spin_orbit_eV": 2.3, "least_direct_gap_with_spin_orbit_eV": 2.3, "dimensions_of_bonding": 3, "is_polar": false, "nearest_neighbours_Å": {"Cu–Cl": 2.33, "Cu–I": 2.65, "Fr–Cl": 3.53}, "neighbours": {"Fr": "7 Cl at 3.53 to 3.95 Å, 3 I (2 at 3.97 and 1 at 4.21 Å) and 4 Cu (2 at 4.07 and 2 at 4.21 Å) [1 more I at 4.92 Å]", "Cu": "2 Cl at 2.33 and 2.36 Å, 2 Cu at 2.52 and 2.64 Å and 2 I at 2.65 and 2.66 Å [CuCl₂I₂ tetrahedron, angles 102 to 123°]", "I": "4 Cu (2 at 2.65 and 2 at 2.66 Å) and 3 Fr (2 at 3.97 and 1 at 4.21 Å)", "Cl1": "2 Cu at 2.36 Å (82° apart) and 3 Fr (1 at 3.53 and 2 at 3.55 Å)", "Cl2": "2 Cu at 2.33 Å (69° apart) and 4 Fr (2 at 3.58, 1 at 3.60 and 1 at 3.95 Å)"}, "lowest_mixture_of_other_formulas": [{"formula": "Fr2CuCl4", "space_group": "Cmce", "share_of_atoms": 0.583, "formation_energy_eV_per_atom": -1.689, "structure_is_by_analogy": true}, {"formula": "Cu4I5", "space_group": "I-4", "share_of_atoms": 0.3, "formation_energy_eV_per_atom": -0.215, "structure_is_from": "OQMD"}, {"formula": "Cu", "share_of_atoms": 0.117}], "energy_above_that_mixture_meV_per_atom": -8}, "structure": {"cell": {"a": 7.531, "b": 5.743, "c": 8.33, "beta": 109.98}, "sites": [["Fr", "2e", 0.1593, 0.25, 0.3517], ["Cu", "4f", 0.3839, 0.5205, 0.8504], ["I", "2e", 0.6842, 0.25, 0.9013], ["Cl", "2e", 0.1325, 0.25, 0.7667], ["Cl", "2e", 0.6505, 0.25, 0.389]], "relaxed_in": "r²SCAN+rVV10", "before_relaxation": {"source": "a guess, made by putting other elements into another crystal's structure, with its cell estimated from like compounds, by learned potentials and a fit to DFT's volumes", "space_group": "P2_1/m", "cell": {"a": 7.757, "b": 5.616, "c": 8.89, "beta": 111.08}, "sites": [["Fr", "2e", 0.1727, 0.25, 0.3754], ["Cu", "4f", 0.3829, 0.5019, 0.8571], ["I", "2e", 0.6912, 0.25, 0.9167], ["Cl", "2e", 0.119, 0.25, 0.7527], ["Cl", "2e", 0.6354, 0.25, 0.3663]]}}, "notes_on_the_results": {"notes": ["DFT reaches this structure both by itself and after a learned potential has taken the relaxation's first steps. No distortion of lower symmetry was looked for, except any that an order of spins or orbitals brings, so the crystal may be unstable against one.", "Through its 2 I and 2 Cl, Cu shares edges with 3 Cu, and corners with 2 Cu (Cu–I–Cu 92°). That count leaves out Fr.", "The formation energy is relative to bcc Fr (a calculated form, as the solid has never been made), fcc Cu, solid I₂ and Cl₂ molecules.", "The relaxed crystal is itself among the listed phases, one built by analogy with a form of CsCu₂ICl₂.", "No moments survive from a start with parallel spins.", "The band gap is direct, at Γ."]}, "run_times": {"relaxation_and_ground_state": ["The learned potential PET-MAD, first guess at the structure, which DFT may not use (12 atoms): 10 s on 4 vCPUs (AMD EPYC).", "r²SCAN+rVV10 single point, 3 runs (12 atoms): from 36 s (24 k-points) to 1.9 min (36 k-points, spin-polarised) on 4 vCPUs (Intel Xeon), summing to 4.1 min.", "r²SCAN+rVV10 single point (12 atoms, 120 k-points): 21 s on 16 vCPUs (Intel Xeon).", "r²SCAN+rVV10 relaxation, 2 runs (12 atoms): 50 s (24 k-points, 6 steps) and 2.1 min (36 k-points, 8 steps) on 16 vCPUs (Intel Xeon).", "r²SCAN+rVV10 single point with band energies (12 atoms, 36 k-points, bands at 75 k-points): 14 s on 16 vCPUs (AMD EPYC).", "r²SCAN+rVV10 single point with band energies (12 atoms, 36 k-points, bands at 5 k-points): 44 s on 4 vCPUs (Intel Xeon).", "r²SCAN+rVV10+SOC single point with band energies (12 atoms, 24 k-points, bands at 11 k-points): 1.8 min on 16 vCPUs (Intel Xeon).", "Together these used 1.8 vCPU-hours."]}}